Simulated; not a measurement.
{"series": "Hf0.5Zr0.5O2 with 1 X on cation sites and 1 anion vacancy, in a cell of 32 formula units, as a (111) film at -2% strain", "what_changes": "the element X", "about": "These values are gathered from the members' own records, and the series may have further members that aren't given here. A pair of members is compared in the methods that have both. The methods disagree on it if two put it in opposite orders, each by more than any stated margin, and it's otherwise too close to tell if one is within that margin. Signs are counted likewise. A percentage is null where the mean size is within the margin. Agreement between methods doesn't show that they're right.", "quantities": [{"quantity": "the monoclinic (P2₁/c) phase's energy over that of the polar phase in the film's named orientation, in meV per formula unit", "methods_and_checks": ["DFT, from structures that the learned potential PET-MAD proposed. Each semilocal functional has its own relaxations, and any other method is a single point on those of r²SCAN+rVV10. A film is a bulk cell, strained from its own composition's stress-free polar phase. This phase takes its lowest orientation on that plane in r²SCAN+rVV10, while the polar one that it's set against isn't turned. The other methods mostly keep that orientation, which needn't be their lowest. The nearest checks against measurements follow, for r²SCAN+rVV10. The tetragonal phase's energy over the monoclinic's at 0 K, against the heats of that change in hot HfO2 and ZrO2: 28% too high on 2 values (mark 30%); the change is 98% off. This missed our marks. Whether the dopants with which one lab found a high remanent polarisation (Y, La, Sr, Ba, Nd, Sm and Er) favour polar over monoclinic HfO2, at 6.25%, more than those with a low one (Al, Ga, In, Mg, Co and Ni): 42 of 42 pairs go the right way. This met our marks. The order within either group wasn't tested. Which way HfO2's phases move with more Y, Sr, Ba, Mg or Ce, against experiment: 5 of 6 go the right way. This met our marks. The wrong one is Mg's."], "members": [{"member": "Sr", "note": "No value, as the monoclinic phase relaxed to a structure nearer to the tetragonal phase."}, {"member": "Mg", "note": "Its own record lists a doubt. The cell that is listed as the monoclinic phase is strongly distorted, and lies 43% of the way to the tetragonal phase. In LDA, the monoclinic phase relaxed to a structure nearer to the tetragonal phase.", "r²SCAN": -4.1, "PBEsol": 2.8, "HSE06": -15.9}, {"member": "Ca", "note": "No value, as the monoclinic phase distorted past our own limits for counting it as that phase."}, {"member": "Ba", "note": "No value, as the monoclinic phase distorted past our own limits for counting it as that phase."}, {"member": "Be", "note": "Its own record lists a doubt. The cell that is listed as the monoclinic phase is strongly distorted, and lies 40% of the way to the tetragonal phase.", "r²SCAN": -14.9, "PBEsol": -6.0, "LDA": 8.7, "HSE06": -28.0}, {"member": "Zn", "note": "Its own record lists a doubt. The cell that is listed as the monoclinic phase is strongly distorted, and lies 42% of the way to the tetragonal phase. In LDA, the monoclinic phase relaxed to a structure nearer to the tetragonal phase.", "r²SCAN": -5.3, "PBEsol": 1.5, "HSE06": -18.0}]}, {"quantity": "the tetragonal (P4₂/nmc) phase's energy over that of the polar phase in the film's named orientation, in meV per formula unit", "methods_and_checks": ["DFT, from structures that the learned potential PET-MAD proposed. Each semilocal functional has its own relaxations, and any other method is a single point on those of r²SCAN+rVV10. A film is a bulk cell, strained from its own composition's stress-free polar phase. This phase takes its lowest orientation on that plane in r²SCAN+rVV10, while the polar one that it's set against isn't turned. The other methods mostly keep that orientation, which needn't be their lowest. The nearest checks against measurements follow, for r²SCAN+rVV10. The tetragonal phase's energy over the monoclinic's at 0 K, against the heats of that change in hot HfO2 and ZrO2: 28% too high on 2 values (mark 30%); the change is 98% off. This missed our marks. Whether the dopants with which one lab found a high remanent polarisation (Y, La, Sr, Ba, Nd, Sm and Er) favour polar over monoclinic HfO2, at 6.25%, more than those with a low one (Al, Ga, In, Mg, Co and Ni): 42 of 42 pairs go the right way. This met our marks. The order within either group wasn't tested. Which way HfO2's phases move with more Y, Sr, Ba, Mg or Ce, against experiment: 5 of 6 go the right way. This met our marks. The wrong one is Mg's."], "members": [{"member": "Sr", "note": "A cell that was begun as the monoclinic phase ended nearest to the tetragonal one, 5.9 meV per formula unit lower in r²SCAN+rVV10, and isn't counted. Its own record lists a doubt. The cell that is listed as tetragonal is so only on average. It has distorted with the cell's own period, and only 37% of the Hf and Zr that could have eight bonds keep them. An undistorted tetragonal phase would lie higher.", "r²SCAN+rVV10": 14.2, "r²SCAN": 15.2, "PBEsol": 10.6, "LDA": 2.6, "HSE06": 10.0}, {"member": "Mg", "note": "Its own record lists a doubt. The cell that is listed as tetragonal is so only on average. It has distorted with the cell's own period, and only 48% of the Hf and Zr that could have eight bonds keep them. An undistorted tetragonal phase would lie higher.", "r²SCAN+rVV10": 15.8, "r²SCAN": 15.9, "PBEsol": 12.1, "LDA": 5.9, "HSE06": 9.9}, {"member": "Ca", "note": "Its own record lists a doubt. The cell that is listed as tetragonal is so only on average. It has distorted with the cell's own period, and only 37% of the Hf and Zr that could have eight bonds keep them. An undistorted tetragonal phase would lie higher.", "r²SCAN": 15.5, "PBEsol": 10.6, "LDA": 1.5, "HSE06": 11.0}, {"member": "Ba", "note": "Its own record lists a doubt. The cell that is listed as tetragonal is so only on average. It has distorted with the cell's own period, and only 33% of the Hf and Zr that could have eight bonds keep them. An undistorted tetragonal phase would lie higher.", "r²SCAN+rVV10": 17.4, "r²SCAN": 12.7, "PBEsol": 8.8, "LDA": 5.4, "HSE06": 3.5}, {"member": "Be", "note": "Its own record lists a doubt. The cell that is listed as tetragonal is so only on average. It has distorted with the cell's own period, and only 55% of the Hf and Zr that could have eight bonds keep them. An undistorted tetragonal phase would lie higher.", "r²SCAN": -3.3, "PBEsol": -5.4, "LDA": -10.7, "HSE06": -9.6}, {"member": "Zn", "note": "Its own record lists a doubt. The cell that is listed as tetragonal is so only on average. It has distorted with the cell's own period, and only 48% of the Hf and Zr that could have eight bonds keep them. An undistorted tetragonal phase would lie higher.", "r²SCAN+rVV10": 12.7, "r²SCAN": 10.3, "PBEsol": 8.1, "LDA": 3.6, "HSE06": 4.5}]}, {"quantity": "the best-oriented polar phase's energy over that of the polar phase in the film's named orientation, in meV per formula unit", "methods_and_checks": ["DFT, from structures that the learned potential PET-MAD proposed. Each semilocal functional has its own relaxations, and any other method is a single point on those of r²SCAN+rVV10. A film is a bulk cell, strained from its own composition's stress-free polar phase. This phase takes its lowest orientation on that plane in r²SCAN+rVV10, while the polar one that it's set against isn't turned. The other methods mostly keep that orientation, which needn't be their lowest. The nearest checks against measurements follow, for r²SCAN+rVV10. The tetragonal phase's energy over the monoclinic's at 0 K, against the heats of that change in hot HfO2 and ZrO2: 28% too high on 2 values (mark 30%); the change is 98% off. This missed our marks. Whether the dopants with which one lab found a high remanent polarisation (Y, La, Sr, Ba, Nd, Sm and Er) favour polar over monoclinic HfO2, at 6.25%, more than those with a low one (Al, Ga, In, Mg, Co and Ni): 42 of 42 pairs go the right way. This met our marks. The order within either group wasn't tested. Which way HfO2's phases move with more Y, Sr, Ba, Mg or Ce, against experiment: 5 of 6 go the right way. This met our marks. The wrong one is Mg's."]}, {"quantity": "the polar phase's gap, in eV", "methods_and_checks": ["DFT, from structures that the learned potential PET-MAD proposed. Each semilocal functional has its own relaxations, and any other method is a single point on those of r²SCAN+rVV10. A film is a bulk cell, strained from its own composition's stress-free polar phase. The gap counts a defect's level. The nearest checks against measurements follow. The HSE06 gap, against a film of Hf0.5Zr0.5O2: 6% too high on 1 value (mark 10%). This met our marks."], "members": [{"member": "Sr", "r²SCAN+rVV10": 4.09, "r²SCAN": 4.12, "PBEsol": 3.61, "LDA": 3.59, "HSE06": 5.21}, {"member": "Mg", "r²SCAN+rVV10": 4.13, "r²SCAN": 4.2, "PBEsol": 3.7, "LDA": 3.67, "HSE06": 5.29}, {"member": "Ca", "r²SCAN+rVV10": 4.02, "r²SCAN": 4.09, "PBEsol": 3.61, "LDA": 3.58, "HSE06": 5.18}, {"member": "Ba", "r²SCAN+rVV10": 4.33, "r²SCAN": 4.34, "PBEsol": 3.79, "LDA": 3.78, "HSE06": 5.41}, {"member": "Be", "r²SCAN+rVV10": 4.33, "r²SCAN": 4.39, "PBEsol": 3.88, "LDA": 3.85, "HSE06": 5.51}, {"member": "Zn", "r²SCAN+rVV10": 3.96, "r²SCAN": 4.04, "PBEsol": 3.56, "LDA": 3.52, "HSE06": 5.17}], "agreement": {"margin": 0.03, "all methods": {"on_each_member's_sign": {"agree": 6, "disagree": 0}, "on_each_pair's_order": {"agree": 12, "disagree": 0, "too_close_to_tell": 3}}, "r²SCAN against r²SCAN+rVV10": {"on_each_member's_sign": {"agree": 6, "disagree": 0}, "on_each_pair's_order": {"agree": 13, "disagree": 0, "too_close_to_tell": 2}, "mean_difference": 0.0533, "mean_absolute_difference_as_percent_of_the_mean_size": 1.3, "mean_absolute_difference_in_changes_between_members_as_percent_of_their_mean_size": 17.0}, "PBEsol against r²SCAN+rVV10": {"on_each_member's_sign": {"agree": 6, "disagree": 0}, "on_each_pair's_order": {"agree": 13, "disagree": 0, "too_close_to_tell": 2}, "mean_difference": -0.452, "mean_absolute_difference_as_percent_of_the_mean_size": 10.9, "mean_absolute_difference_in_changes_between_members_as_percent_of_their_mean_size": 33.0}, "LDA against r²SCAN+rVV10": {"on_each_member's_sign": {"agree": 6, "disagree": 0}, "on_each_pair's_order": {"agree": 13, "disagree": 0, "too_close_to_tell": 2}, "mean_difference": -0.478, "mean_absolute_difference_as_percent_of_the_mean_size": 11.5, "mean_absolute_difference_in_changes_between_members_as_percent_of_their_mean_size": 26.6}, "HSE06 against r²SCAN+rVV10": {"on_each_member's_sign": {"agree": 6, "disagree": 0}, "on_each_pair's_order": {"agree": 12, "disagree": 0, "too_close_to_tell": 3}, "mean_difference": 1.15, "mean_absolute_difference_as_percent_of_the_mean_size": 27.8, "mean_absolute_difference_in_changes_between_members_as_percent_of_their_mean_size": 29.4}}}, {"quantity": "the barrier to uniform reversal by the tetragonal structure, in meV per formula unit", "methods_and_checks": ["DFT, from structures that the learned potential PET-MAD proposed. Each semilocal functional has its own relaxations, and any other method is a single point on those of r²SCAN+rVV10. A film is a bulk cell, strained from its own composition's stress-free polar phase. A barrier is its top over the starting state, so it leaves out the larger climb from any lower structure on the way. Barriers have no measured values. The nearest checks against measurements follow, for r²SCAN+rVV10. The steepest slope of a uniform reversal's energy against its polarisation, on the route where it's least, against the coercive fields along c of (111) HfO2 films with Ce, Y or Zr: 7.7 times as large on 5 values (mark 50%). This missed our marks. Films switch by nuclei and moving walls."], "members": [{"member": "Sr", "r²SCAN+rVV10": 56.5, "r²SCAN": 52.1, "PBEsol": 51.0, "LDA": 52.0, "HSE06": 46.2}, {"member": "Mg", "r²SCAN+rVV10": 42.3, "r²SCAN": 40.4, "PBEsol": 39.9, "LDA": 37.6, "HSE06": 36.2}, {"member": "Ca", "r²SCAN+rVV10": 48.9, "r²SCAN": 46.4, "PBEsol": 45.8, "LDA": 44.5, "HSE06": 41.4}, {"member": "Ba", "note": "No value, as the reversed state relaxed to a structure nearer to the tetragonal phase."}, {"member": "Be", "r²SCAN+rVV10": 36.8, "r²SCAN": 33.0, "PBEsol": 34.1, "LDA": 34.8, "HSE06": 29.1}, {"member": "Zn", "r²SCAN": 44.1, "PBEsol": 43.6, "LDA": 39.1, "HSE06": 37.8}]}, {"quantity": "the barrier to uniform reversal across the cation planes, in meV per formula unit", "methods_and_checks": ["DFT, from structures that the learned potential PET-MAD proposed. Each semilocal functional has its own relaxations, and any other method is a single point on those of r²SCAN+rVV10. A film is a bulk cell, strained from its own composition's stress-free polar phase. A barrier is its top over the starting state, so it leaves out the larger climb from any lower structure on the way. Barriers have no measured values. The nearest checks against measurements follow, for r²SCAN+rVV10. The steepest slope of a uniform reversal's energy against its polarisation, on the route where it's least, against the coercive fields along c of (111) HfO2 films with Ce, Y or Zr: 7.7 times as large on 5 values (mark 50%). This missed our marks. Films switch by nuclei and moving walls."], "members": [{"member": "Sr", "r²SCAN+rVV10": 130.3, "r²SCAN": 142.2, "PBEsol": 131.7, "LDA": 128.1, "HSE06": 156.2}, {"member": "Mg", "r²SCAN+rVV10": 131.0, "r²SCAN": 142.5, "PBEsol": 134.3, "LDA": 129.9, "HSE06": 157.6}, {"member": "Ca", "r²SCAN+rVV10": 135.9, "r²SCAN": 148.3, "PBEsol": 137.1, "LDA": 133.6, "HSE06": 164.0}, {"member": "Ba", "r²SCAN+rVV10": 124.7, "r²SCAN": 136.5, "PBEsol": 126.0, "LDA": 122.3, "HSE06": 149.4}, {"member": "Be", "r²SCAN+rVV10": 124.4, "r²SCAN": 134.9, "PBEsol": 126.2, "LDA": 122.7, "HSE06": 148.1}, {"member": "Zn", "r²SCAN+rVV10": 128.1, "r²SCAN": 140.1, "PBEsol": 131.3, "LDA": 126.6, "HSE06": 155.5}], "agreement": {"margin": 2.0, "all methods": {"on_each_member's_sign": {"agree": 6, "disagree": 0}, "on_each_pair's_order": {"agree": 12, "disagree": 0, "too_close_to_tell": 3}}, "r²SCAN against r²SCAN+rVV10": {"on_each_member's_sign": {"agree": 6, "disagree": 0}, "on_each_pair's_order": {"agree": 13, "disagree": 0, "too_close_to_tell": 2}, "mean_difference": 11.7, "mean_absolute_difference_as_percent_of_the_mean_size": 9.1, "mean_absolute_difference_in_changes_between_members_as_percent_of_their_mean_size": 14.1}, "PBEsol against r²SCAN+rVV10": {"on_each_member's_sign": {"agree": 6, "disagree": 0}, "on_each_pair's_order": {"agree": 12, "disagree": 0, "too_close_to_tell": 3}, "mean_difference": 2.03, "mean_absolute_difference_as_percent_of_the_mean_size": 1.6, "mean_absolute_difference_in_changes_between_members_as_percent_of_their_mean_size": 21.1}, "LDA against r²SCAN+rVV10": {"on_each_member's_sign": {"agree": 6, "disagree": 0}, "on_each_pair's_order": {"agree": 12, "disagree": 0, "too_close_to_tell": 3}, "mean_difference": -1.87, "mean_absolute_difference_as_percent_of_the_mean_size": 1.4, "mean_absolute_difference_in_changes_between_members_as_percent_of_their_mean_size": 12.0}, "HSE06 against r²SCAN+rVV10": {"on_each_member's_sign": {"agree": 6, "disagree": 0}, "on_each_pair's_order": {"agree": 12, "disagree": 0, "too_close_to_tell": 3}, "mean_difference": 26.1, "mean_absolute_difference_as_percent_of_the_mean_size": 20.2, "mean_absolute_difference_in_changes_between_members_as_percent_of_their_mean_size": 39.2}}}, {"quantity": "the barrier on the lowest free path found, in meV per formula unit", "methods_and_checks": ["DFT, from structures that the learned potential PET-MAD proposed. Each semilocal functional has its own relaxations, and any other method is a single point on those of r²SCAN+rVV10. A film is a bulk cell, strained from its own composition's stress-free polar phase. A barrier is its top over the starting state, so it leaves out the larger climb from any lower structure on the way. On a free path the rows of atoms needn't reverse in step, so its barrier depends on the cell's size. The main method is r²SCAN+rVV10. The other methods have only the saddle that is highest in the main one. Barriers have no measured values. The nearest checks against measurements follow, for r²SCAN+rVV10. The steepest slope of a uniform reversal's energy against its polarisation, on the route where it's least, against the coercive fields along c of (111) HfO2 films with Ce, Y or Zr: 7.7 times as large on 5 values (mark 50%). This missed our marks. Films switch by nuclei and moving walls."], "members": [{"member": "Sr", "r²SCAN+rVV10": 29.6, "r²SCAN": 29.2, "PBEsol": 26.9, "LDA": 29.5, "HSE06": 29.6}, {"member": "Mg", "r²SCAN+rVV10": 27.2, "r²SCAN": 27.6, "PBEsol": 25.2, "LDA": 27.6, "HSE06": 29.4}, {"member": "Ca", "r²SCAN+rVV10": 29.9, "r²SCAN": 29.6, "PBEsol": 27.3, "LDA": 30.0, "HSE06": 30.2}, {"member": "Ba", "note": "Not every route had a reversed state to search towards.", "r²SCAN+rVV10": 29.7, "r²SCAN": 29.1, "PBEsol": 26.9, "LDA": 29.6, "HSE06": 29.2}, {"member": "Be", "r²SCAN+rVV10": 22.7, "r²SCAN": 20.1, "PBEsol": 20.4, "LDA": 20.3, "HSE06": 17.2}, {"member": "Zn", "r²SCAN+rVV10": 27.2, "r²SCAN": 26.5, "PBEsol": 24.9, "LDA": 21.7, "HSE06": 23.6}], "agreement": {"margin": 2.0, "all methods": {"on_each_member's_sign": {"agree": 6, "disagree": 0}, "on_each_pair's_order": {"agree": 5, "disagree": 0, "too_close_to_tell": 10}}, "r²SCAN against r²SCAN+rVV10": {"on_each_member's_sign": {"agree": 6, "disagree": 0}, "on_each_pair's_order": {"agree": 8, "disagree": 0, "too_close_to_tell": 7}, "mean_absolute_difference_as_percent_of_the_mean_size": 3.0, "mean_absolute_difference_in_changes_between_members_as_percent_of_their_mean_size": 35.7}, "PBEsol against r²SCAN+rVV10": {"on_each_member's_sign": {"agree": 6, "disagree": 0}, "on_each_pair's_order": {"agree": 7, "disagree": 0, "too_close_to_tell": 8}, "mean_difference": -2.45, "mean_absolute_difference_as_percent_of_the_mean_size": 8.8, "mean_absolute_difference_in_changes_between_members_as_percent_of_their_mean_size": 12.0}, "LDA against r²SCAN+rVV10": {"on_each_member's_sign": {"agree": 6, "disagree": 0}, "on_each_pair's_order": {"agree": 8, "disagree": 0, "too_close_to_tell": 7}, "mean_difference": -1.27, "mean_absolute_difference_as_percent_of_the_mean_size": 5.2, "mean_absolute_difference_in_changes_between_members_as_percent_of_their_mean_size": 80.6}, "HSE06 against r²SCAN+rVV10": {"on_each_member's_sign": {"agree": 6, "disagree": 0}, "on_each_pair's_order": {"agree": 8, "disagree": 0, "too_close_to_tell": 7}, "mean_difference": -1.18, "mean_absolute_difference_as_percent_of_the_mean_size": 7.3, "mean_absolute_difference_in_changes_between_members_as_percent_of_their_mean_size": 110.5}}}, {"quantity": "the polarisation that reverses by the tetragonal structure, in μC/cm²", "methods_and_checks": ["DFT, from structures that the learned potential PET-MAD proposed. Each semilocal functional has its own relaxations, and any other method is a single point on those of r²SCAN+rVV10. A film is a bulk cell, strained from its own composition's stress-free polar phase. The nearest checks against measurements follow, for r²SCAN+rVV10. The polarisation by the tetragonal route, against spontaneous ones inferred from Y-doped HfO2 films: 12% off on 3 values (mark 20%). This met our marks. That polarisation, against √3 times the remanent one of (111) HfO2 films with Ce, Y or Zr: 2.1 times as large on 5 values (mark 20%); the changes are 46% off; 2 of 2 go the right way. This missed our marks. A remanent value counts only the part of a film that is polar and switches."], "members": [{"member": "Sr", "r²SCAN+rVV10": 52.2, "r²SCAN": 50.5, "PBEsol": 52.7, "LDA": 54.4}, {"member": "Mg", "r²SCAN+rVV10": 52.5, "r²SCAN": 50.9, "PBEsol": 53.1, "LDA": 54.8}, {"member": "Ca", "r²SCAN+rVV10": 52.0, "r²SCAN": 50.3, "PBEsol": 52.5, "LDA": 54.1}, {"member": "Ba", "note": "No value, as the reversed state relaxed to a structure nearer to the tetragonal phase."}, {"member": "Be", "r²SCAN+rVV10": 45.7, "r²SCAN": 43.4, "PBEsol": 46.3, "LDA": 47.3}, {"member": "Zn", "r²SCAN+rVV10": 52.4, "r²SCAN": 50.7, "PBEsol": 52.9, "LDA": 54.7}], "agreement": {"margin": 0.3, "all methods": {"on_each_member's_sign": {"agree": 5, "disagree": 0}, "on_each_pair's_order": {"agree": 6, "disagree": 0, "too_close_to_tell": 4}}, "r²SCAN against r²SCAN+rVV10": {"on_each_member's_sign": {"agree": 5, "disagree": 0}, "on_each_pair's_order": {"agree": 6, "disagree": 0, "too_close_to_tell": 4}, "mean_difference": -1.8, "mean_absolute_difference_as_percent_of_the_mean_size": 3.5, "mean_absolute_difference_in_changes_between_members_as_percent_of_their_mean_size": 10.0}, "PBEsol against r²SCAN+rVV10": {"on_each_member's_sign": {"agree": 5, "disagree": 0}, "on_each_pair's_order": {"agree": 6, "disagree": 0, "too_close_to_tell": 4}, "mean_difference": 0.54, "mean_absolute_difference_as_percent_of_the_mean_size": 1.1}, "LDA against r²SCAN+rVV10": {"on_each_member's_sign": {"agree": 5, "disagree": 0}, "on_each_pair's_order": {"agree": 6, "disagree": 0, "too_close_to_tell": 4}, "mean_absolute_difference_as_percent_of_the_mean_size": 4.1}}}, {"quantity": "the polarisation that reverses across the cation planes, in μC/cm²", "methods_and_checks": ["DFT, from structures that the learned potential PET-MAD proposed. Each semilocal functional has its own relaxations, and any other method is a single point on those of r²SCAN+rVV10. A film is a bulk cell, strained from its own composition's stress-free polar phase. The nearest checks against measurements follow, for r²SCAN+rVV10. The polarisation by the tetragonal route, against spontaneous ones inferred from Y-doped HfO2 films: 12% off on 3 values (mark 20%). This met our marks. That polarisation, against √3 times the remanent one of (111) HfO2 films with Ce, Y or Zr: 2.1 times as large on 5 values (mark 20%); the changes are 46% off; 2 of 2 go the right way. This missed our marks. A remanent value counts only the part of a film that is polar and switches."], "members": [{"member": "Sr", "r²SCAN+rVV10": 63.2, "r²SCAN": 64.6, "PBEsol": 63.4, "LDA": 63.2}, {"member": "Mg", "r²SCAN+rVV10": 65.0, "r²SCAN": 66.1, "PBEsol": 64.8, "LDA": 64.9}, {"member": "Ca", "r²SCAN+rVV10": 64.5, "r²SCAN": 65.7, "PBEsol": 64.5, "LDA": 64.6}, {"member": "Ba", "r²SCAN+rVV10": 61.5, "r²SCAN": 63.2, "PBEsol": 62.0, "LDA": 61.5}, {"member": "Be", "r²SCAN+rVV10": 63.0, "r²SCAN": 64.4, "PBEsol": 63.1, "LDA": 63.0}, {"member": "Zn", "r²SCAN+rVV10": 64.8, "r²SCAN": 66.0, "PBEsol": 64.6, "LDA": 64.7}], "agreement": {"margin": 0.3, "all methods": {"on_each_member's_sign": {"agree": 6, "disagree": 0}, "on_each_pair's_order": {"agree": 11, "disagree": 0, "too_close_to_tell": 4}}, "r²SCAN against r²SCAN+rVV10": {"on_each_member's_sign": {"agree": 6, "disagree": 0}, "on_each_pair's_order": {"agree": 12, "disagree": 0, "too_close_to_tell": 3}, "mean_difference": 1.33, "mean_absolute_difference_in_changes_between_members_as_percent_of_their_mean_size": 15.7}, "PBEsol against r²SCAN+rVV10": {"on_each_member's_sign": {"agree": 6, "disagree": 0}, "on_each_pair's_order": {"agree": 11, "disagree": 0, "too_close_to_tell": 4}, "mean_difference": 0.0667, "mean_absolute_difference_as_percent_of_the_mean_size": 0.3, "mean_absolute_difference_in_changes_between_members_as_percent_of_their_mean_size": 19.8}, "LDA against r²SCAN+rVV10": {"on_each_member's_sign": {"agree": 6, "disagree": 0}, "on_each_pair's_order": {"agree": 11, "disagree": 0, "too_close_to_tell": 4}, "mean_difference": -0.0167, "mean_absolute_difference_as_percent_of_the_mean_size": 0.1, "mean_absolute_difference_in_changes_between_members_as_percent_of_their_mean_size": 5.4}}}]}